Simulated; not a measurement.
{"formula": "Mn3Ga", "space_group": "P6_3/mmc", "property": "dilute substitutional solute", "of": {"solute": "W"}, "method": {"name": "r²SCAN supercell, relaxed in a fixed cell and corrected for its strain", "program": "dft", "known_error": "In pure non-magnetic metals, plain r²SCAN missed 22 measured heats of solution by 0.13 eV on average and up to 0.5, 32 changes of volume by 0.6 Å³ and up to 3.8, with transition metals' the worst, and 18 bindings with a vacancy by 0.07 eV and up to 0.2, and all three heats at saturation were 0.3 to 0.7 eV too high; no compound was checked; no magnet was checked in this functional."}, "notes": ["One atom of W took the place of one of Mn or Ga in a ferrimagnetic supercell of 48 atoms that repeats every 9.3 Å, and the atoms were relaxed in the fixed cell. Each of three unlike sites was calculated.", "The remaining notes are on the crystal's structure and ground state.", "A real form can lie above another if it is made at high pressure or temperature. DFT can also misrank two forms, as r²SCAN puts rutile above anatase, and hcp Co above bcc.", "r²SCAN can give a metal moments that are too large, or that the real one lacks, and can choose the wrong order.", "r²SCAN's large moments on Mn made several metals' volumes over 5% too large in our tests."], "caution": "The crystal's structure or ground state is in some doubt; see the notes after the results.", "structure": {"cell": {"a": 5.526, "c": 4.393}, "sites": [["Mn", "6h", 0.8334, 0.6668, 0.25], ["Ga", "2c", "1/3", "2/3", 0.25]], "relaxed_in": "r²SCAN", "starting_structure": "a calculated one from the Materials Project"}, "values": {"replaces": "Mn", "heat_of_solution_from_its_element_eV": 0.59, "chemical_potential_of_the_replaced_atom_for_that_heat_from_its_element_eV": -0.08, "heat_of_solution_at_saturation_eV": 0.59, "change_of_volume_Å3_per_solute_atom": 0.2, "solute_moment_μB": -0.9}, "ground_state": {"method": "r²SCAN", "program": "dft", "energy_above_hull_meV_per_atom": 19, "magnetic_order": "ferrimagnetic"}, "notes_on_the_results": {"notes": ["Its heat of solution on Mn is 0.59 eV, counted from bcc W (space group Im-3m). That is for the growth of the host that favours the solute most, with a chemical potential, counted from the element at 0 K, of −0.08 eV for Mn, in equilibrium with solid Mn₂Ga (structure by analogy). The heat would be 0.72 eV on Mn and 0.96 eV on Ga, in the growth that favours each. So those differences needn't be site preferences. The W prefers the site of Mn to that of Ga by 0.62 eV where the host is grown poorest in Mn, and the site of Mn to that of Ga by 0.28 eV where it is poorest in Ga. None of the compounds of W that were calculated would form first in that growth, so the heat at saturation is the same. The higher the heat at saturation, the less dissolves.", "With the W on Mn, relaxing moves the nearest atoms: 8 Mn by 0.01 Å inwards on average; 4 Ga by 0.01 Å inwards on average. The W ends 0.07 Å off the site, and as nearest neighbours has 8 Mn at 2.65 to 2.77 Å and 4 Ga at 2.82 Å. By the cell's stress and the host's bulk modulus, each atom of W would hardly change the crystal's volume, by 0.2 Å³. The W has a moment of 0.88 μB, against the host's. It changes the crystal's net moment by +1.25 μB.", "On Mn the W would change the volume by −1.1 Å³, has a moment of 0.25 μB along the host's, and has 4 Ga at 2.69 to 2.73 Å and 8 Mn at 2.70 to 2.83 Å. On Ga it would change the volume by +0.6 Å³, has a moment of 0.82 μB against the host's, and has 12 Mn at 2.57 to 2.95 Å.", "No site between the atoms was calculated. Each cell was relaxed again after the W had been pushed 0.3 Å off its place, so that no symmetry could hold it. That gained no more than 0.02 eV. A lower form may still have been missed. Zero-point motion and the entropy of vibrations are left out.", "The remaining notes are on the crystal's structure and ground state.", "The crystal lies 19 meV per atom above another structure of this formula, one from the Materials Project in space group I4/mmm.", "A non-collinear magnetic order, of which none was calculated, is likely to be lower.", "In its magnetic order, a distortion strains the crystal by up to 2.4% and shifts atoms by up to 0.09 Å, which is averaged out in the structure that is given."]}, "run_times": {"this_property": ["Choice of a supercell: 2 s on 16 vCPUs (AMD EPYC).", "r²SCAN single point (8 atoms, 1,152 k-points, spin-polarised): 47 s on 4 vCPUs (AMD EPYC 9R45).", "r²SCAN single point, 11 runs (spin-polarised): from 21 s (8 atoms, 1,152 k-points) to 5.6 min (48 atoms, 192 k-points) on 16 vCPUs (AMD EPYC), summing to 21 min.", "r²SCAN relaxation in a fixed cell, 9 runs (48 atoms, 3×3×3 k-mesh, spin-polarised): from 91 s (5 steps) to 3.1 min (7 steps) on 16 vCPUs (AMD EPYC), summing to 19 min.", "Together these used 11 vCPU-hours.", "Its runs, timed or not, include those on the perfect crystal, but not any shared ones behind its elements' energies and its competing phases."]}}